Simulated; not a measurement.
{"material": "ScNi₂ on AlN(0001)", "family": "contacts to nitride semiconductors", "design": {"semiconductor": "AlN", "face": "(0001)", "contact": "ScNi2"}, "name": "ScNi₂ on AlN(0001)", "semiconductor": "AlN", "semiconductor_face": "(0001)", "contact": "ScNi2", "contact_structure": "relaxed from COD 1522484", "contact_space_group": "Fd-3m", "spin": "none, so any magnetic order is left out", "terminating_element": null, "segregated_element": null, "method": "Periodic cells of alternating semiconductor and contact, each with two interfaces and its own orientation of the contact, which takes the strain. The learned potential PET-MAD chose each cell's endings and arrangement. Our DFT code then relaxed all but the semiconductor's middle in r²SCAN (PAW, 480 eV). A barrier joins r²SCAN's Fermi level to the bulk's HSE06 band edges through the electrostatic potential in that middle, with spin–orbit coupling in the valence edge. It is the named face's, and the interface energy is the mean of that face's and the opposite one's. The interface energy is against the bulk semiconductor and the strained contact, whose strain energy is the learned potential's, at the chemical potentials given, which are in the middle of any range that is left free, and against the pure element for any added atoms. That with no reservoir has each cell at the potentials that favour it least, of those that the two crystals allow. A relaxation has settled once its forces are under 0.12 eV/Å and the next step promises under 0.03 eV, or once they are under 0.35 eV/Å and two steps have gained under 0.03 eV.", "check_against_measurements": {"summary": "This method failed its comparison with measurements on such contacts. Against published electron barriers of 13 contacts on GaN and AlN, it was 1.16 eV off (root mean square), though studies of n-type and p-type layers differ by more than that among themselves. Within one study, the difference between two contacts was 1.00 eV off, which is worse than the 0.42 eV of predicting none. AlGaN₂, BN, most compounds and interface energies are unchecked. That comparison came before the search was made to favour stoichiometric faces, and a rerun of most of its cases was still worse than predicting none. The calculated gaps of GaN and AlN are 3.15 and 5.61 eV, against a measured 3.43 (Liu et al., MRS Proceedings) and 6.02 (Physical Review B 82, 075208, 2010). So these values are this method's, and aren't known to be a real contact's.", "properties": {}}, "notes": ["on this polar face the barrier is rough, as the potential's slope in the semiconductor's middle is followed in a straight line to the face", "every interface is clean and at 0 K; the search lets the outer 3 to 4 Å of each crystal mix, which for a reactive metal can take up most or all of the contact, as that may be only 11 Å thick", "the search is short and can miss the lowest arrangement, and the barriers have no image lowering or band bending", "the k-mesh is shifted to leave out the zone's centre, so states at a band's very edge aren't sampled; a negative barrier means that the Fermi level lies in the band, and its size is rough", "VASP supplied the band edges' small steps from the k-mesh to the true extrema, and the spin–orbit shift", "in choosing the cells, any more or less N than a stoichiometric face has was priced at whichever end of the semiconductor's range of chemical potentials favours it least", "the search could add or remove outer atoms, so the element that meets the contact needn't be the one that usually ends this face"], "electron_barrier_eV": 3.04, "hole_barrier_eV": 2.57, "hse06_band_gap_eV": 5.61, "interface_energy_J_per_m2": 1.69, "interface_energy_with_no_reservoir_J_per_m2": 1.8, "values_are": "means over the cells", "cells_without_a_result": 0, "barrier_standard_error_eV": 0.19, "barrier_standard_error_is": "from the 0.27 eV by which such a contact's cells usually scatter", "chemical_potentials_against_the_elements_eV": {"Al": -1.63, "N": -1.63, "Sc": -0.75, "Ni": -0.38}, "cells": [{"contact_face": "(111)", "contact_strains_percent": [-2.0, -2.0], "area_angstrom2": 58.5, "formula": "Al63N63Ni47Sc23", "electron_barrier_eV": 3.04, "hole_barrier_eV": 2.57, "interface_energy_J_per_m2": 1.67, "rough_electron_barrier_at_the_opposite_face_eV": 1.71, "k_mesh": [4, 4, 1], "largest_force_eV_per_angstrom": 0.105, "relaxation_settled": true, "thickest_mixed_layer_angstrom": 0.0, "contact_atoms": 70, "contact_atoms_over_3.6_angstrom_from_the_semiconductors": 51, "structure_from_the_learned_potential": {"lattice_angstrom": [[-1.553, 8.069, 0.0], [-6.212, -5.38, 0.0], [-2.872, -0.614, 38.525]], "species": ["Ni", "Ni", "Ni", "Ni", "Ni", "Ni", "Ni", "Ni", "Ni", "Sc", "Sc", "Ni", "Ni", "Sc", "Sc", "Sc", "N", "N", "N", "N", "N", "N", "N", "Al", "Al", "Al", "Al", "Al", "Al", "Al", "N", "N", "N", "N", "N", "N", "N", "Al", "Al", "Al", "Al", "Al", "Al", "Al", "N", "N", "N", "N", "N", "N", "N", "Al", "Al", "Al", "Al", "Al", "Al", "Al", "N", "N", "N", "N", "N", "N", "N", "Al", "Al", "Al", "Al", "Al", "Al", "Al", "N", "N", "N", "N", "N", "N", "N", "Al", "Al", "Al", "Al", "Al", "Al", "Al", "N", "N", "N", "N", "N", "N", "N", "Al", "Al", "Al", "Al", "Al", "Al", "Al", "N", "N", "N", "N", "N", "N", "N", "Al", "Al", "Al", "Al", "Al", "Al", "Al", "N", "N", "N", "N", "N", "N", "N", "Al", "Al", "Al", "Al", "Al", "Al", "Al", "N", "N", "N", "N", "N", "N", "N", "Al", "Al", "Al", "Al", "Al", "Al", "Al", "Ni", "Ni", "Ni", "Ni", "Ni", "Ni", "Ni", "Ni", "Ni", "Sc", "Sc", "Sc", "Ni", "Ni", "Ni", "Sc", "Sc", "Sc", "Ni", "Ni", "Ni", "Ni", "Ni", "Ni", "Ni", "Ni", "Ni", "Sc", "Sc", "Sc", "Ni", "Ni", "Ni", "Sc", "Sc", "Sc", "Ni", "Ni", "Ni", "Ni", "Ni", "Ni", "Ni", "Ni", "Ni", "Sc", "Sc", "Sc", "Ni", "Ni", "Ni", "Sc", "Sc", "Sc"], "cartesian_positions_angstrom": [[-5.247, 0.103, -14.172], [-4.384, -3.753, -14.159], [-2.01, 2.859, -14.178], [-3.658, 4.759, -14.177], [-2.75, 0.616, -14.055], [-1.364, 5.124, -14.102], [-6.736, 1.934, -14.024], [-0.456, 1.082, -14.03], [-3.612, -1.58, -13.96], [-1.337, -1.114, -12.441], [-5.819, -1.972, -12.368], [-6.6, 0.427, -12.123], [-1.577, 1.739, -12.079], [-4.155, 0.811, -12.004], [-2.997, 3.828, -11.98], [-6.366, 3.312, -11.932], [-4.636, 2.712, -10.458], [-4.73, -2.753, -10.406], [-3.101, 5.405, -10.384], [-1.592, 2.754, -10.327], [-7.759, 2.665, -10.321], [-3.1, -0.002, -10.283], [-6.124, -0.021, -10.277], [-4.684, 4.535, -9.708], [-4.624, -0.974, -9.656], [-1.51, 4.545, -9.669], [-6.274, -3.589, -9.67], [-6.196, 1.752, -9.649], [-3.082, 1.807, -9.627], [-1.552, -0.892, -9.63], [-4.665, 4.483, -7.831], [-1.551, 4.492, -7.799], [-4.652, -0.92, -7.787], [-6.196, 1.795, -7.789], [-6.227, -3.589, -7.795], [-3.112, 1.803, -7.776], [-1.55, -0.901, -7.773], [-3.11, 5.375, -7.167], [-4.667, -2.703, -7.163], [-6.202, -0.006, -7.162], [-4.66, 2.701, -7.159], [-3.11, -0.004, -7.16], [-7.762, 2.689, -7.163], [-1.553, 2.7, -7.157], [-4.658, -2.696, -5.289], [-6.211, -0.001, -5.288], [-3.108, -0.0, -5.285], [-4.66, 2.694, -5.287], [0.002, -0.002, -5.287], [-1.553, 2.691, -5.285], [-3.109, 5.375, -5.29], [-6.213, -3.588, -4.667], [-1.553, 4.484, -4.667], [-4.659, -0.9, -4.668], [-6.212, 1.793, -4.668], [-1.554, -0.898, -4.67], [-3.107, 1.793, -4.668], [-4.659, 4.483, -4.664], [-6.212, -3.586, -2.781], [-1.553, 4.483, -2.781], [-4.659, -0.897, -2.781], [-6.212, 1.793, -2.781], [-1.553, -0.897, -2.781], [-3.106, 1.793, -2.781], [-4.659, 4.483, -2.781], [-4.659, -2.69, -2.193], [-6.212, 0.0, -2.193], [-3.106, 0.0, -2.193], [-4.659, 2.69, -2.193], [0.0, 0.0, -2.193], [-1.553, 2.69, -2.193], [-3.106, 5.38, -2.193], [-4.659, -2.69, -0.294], [-6.212, 0.0, -0.294], [-3.106, 0.0, -0.294], [-4.659, 2.69, -0.294], [0.0, 0.0, -0.294], [-1.553, 2.69, -0.294], [-3.106, 5.38, -0.294], [-6.212, -3.586, 0.294], [-1.553, 4.483, 0.294], [-4.659, -0.897, 0.294], [-6.212, 1.793, 0.294], [-1.553, -0.897, 0.294], [-3.106, 1.793, 0.294], [-4.659, 4.483, 0.294], [-6.212, -3.586, 2.193], [-1.553, 4.483, 2.193], [-4.659, -0.897, 2.193], [-6.212, 1.793, 2.193], [-1.553, -0.897, 2.193], [-3.106, 1.793, 2.193], [-4.659, 4.483, 2.193], [-4.659, -2.69, 2.781], [-6.212, 0.0, 2.781], [-3.106, 0.0, 2.781], [-4.659, 2.69, 2.781], [0.0, 0.0, 2.781], [-1.553, 2.69, 2.781], [-3.106, 5.38, 2.781], [-4.659, -2.692, 4.686], [-6.213, -0.0, 4.686], [-3.105, -0.001, 4.686], [-4.658, 2.691, 4.686], [-0.002, 0.001, 4.686], [-1.551, 2.691, 4.686], [-3.106, 5.38, 4.684], [-6.212, -3.586, 5.268], [-1.556, 4.484, 5.267], [-4.66, -0.898, 5.26], [-6.213, 1.795, 5.26], [-1.552, -0.9, 5.267], [-3.104, 1.794, 5.26], [-4.657, 4.486, 5.267], [-3.101, 1.793, 7.169], [-6.212, 1.798, 7.17], [-4.661, -0.898, 7.17], [-4.655, 4.488, 7.18], [-1.551, -0.9, 7.181], [-1.557, 4.485, 7.18], [-6.212, -3.585, 7.184], [-4.655, 2.691, 7.729], [-3.107, -0.002, 7.73], [-6.213, 0.004, 7.73], [-7.765, 2.688, 7.748], [-4.656, -2.688, 7.748], [-1.555, 2.694, 7.749], [-3.105, 5.381, 7.775], [-4.648, 2.683, 9.647], [-3.118, -0.007, 9.648], [-6.214, 0.013, 9.648], [-4.656, -2.677, 9.676], [-7.756, 2.681, 9.678], [-1.566, 2.688, 9.678], [-3.107, 5.38, 9.71], [-4.668, -0.888, 10.258], [-3.11, 1.783, 10.259], [-6.202, 1.796, 10.258], [-6.213, -3.586, 10.274], [-4.677, 4.463, 10.299], [-1.564, -0.872, 10.303], [-1.53, 4.48, 10.304], [-3.352, 0.37, 12.289], [-5.77, 0.022, 12.291], [-4.862, 2.288, 12.294], [-1.039, 0.85, 12.449], [-6.506, -2.224, 12.449], [-4.882, -4.022, 12.451], [-1.819, -1.364, 12.695], [-4.129, 4.48, 12.694], [-1.821, 4.939, 12.698], [-4.228, -1.783, 13.624], [-2.562, 2.606, 13.625], [-7.197, 1.852, 13.629], [-4.661, 0.894, 14.295], [-6.215, -3.592, 14.431], [-3.112, 5.372, 14.613], [-2.082, -0.036, 14.925], [-5.148, 3.593, 14.929], [-6.756, -0.88, 14.929], [-3.621, 1.789, 16.367], [-5.178, -2.689, 16.418], [-2.067, 6.278, 16.507], [-4.405, -0.453, 16.359], [-5.952, -4.937, 16.422], [-2.847, 4.023, 16.519], [-5.955, 1.346, 16.364], [-1.299, 2.238, 16.422], [-2.857, -2.24, 16.517], [-2.073, 0.0, 17.9], [-5.185, 3.58, 17.899], [-6.731, -0.896, 17.904], [-7.211, 1.796, 18.433], [-2.59, 2.641, 18.442], [-4.185, -1.753, 18.432], [-4.661, 0.896, 18.932], [-6.216, -3.587, 18.931], [-3.111, 5.378, 18.95], [-6.217, 2.692, 20.423], [-1.555, 3.583, 20.446], [-3.111, -0.893, 20.433], [-6.988, 0.45, 20.444], [-2.334, 1.34, 20.463], [-3.887, -3.132, 20.408], [-0.773, -0.448, 20.427], [-3.886, 3.14, 20.424], [-5.44, -1.342, 20.458], [-4.72, 0.929, 21.904], [-6.21, -3.626, 21.886], [-3.074, 5.417, 21.902], [-2.078, -0.024, 22.45], [-5.189, 3.608, 22.4], [-6.713, -0.896, 22.467], [-7.261, 1.806, 23.351], [-2.608, 2.695, 23.005], [-4.135, -1.76, 23.002]]}, "structure_relaxed_in_r2scan": {"lattice_angstrom": [[-1.553, 8.069, 0.0], [-6.212, -5.38, 0.0], [-2.883, -0.61, 38.522]], "species": ["Ni", "Ni", "Ni", "Ni", "Ni", "Ni", "Ni", "Ni", "Ni", "Sc", "Sc", "Ni", "Ni", "Sc", "Sc", "Sc", "N", "N", "N", "N", "N", "N", "N", "Al", "Al", "Al", "Al", "Al", "Al", "Al", "N", "N", "N", "N", "N", "N", "N", "Al", "Al", "Al", "Al", "Al", "Al", "Al", "N", "N", "N", "N", "N", "N", "N", "Al", "Al", "Al", "Al", "Al", "Al", "Al", "N", "N", "N", "N", "N", "N", "N", "Al", "Al", "Al", "Al", "Al", "Al", "Al", "N", "N", "N", "N", "N", "N", "N", "Al", "Al", "Al", "Al", "Al", "Al", "Al", "N", "N", "N", "N", "N", "N", "N", "Al", "Al", "Al", "Al", "Al", "Al", "Al", "N", "N", "N", "N", "N", "N", "N", "Al", "Al", "Al", "Al", "Al", "Al", "Al", "N", "N", "N", "N", "N", "N", "N", "Al", "Al", "Al", "Al", "Al", "Al", "Al", "N", "N", "N", "N", "N", "N", "N", "Al", "Al", "Al", "Al", "Al", "Al", "Al", "Ni", "Ni", "Ni", "Ni", "Ni", "Ni", "Ni", "Ni", "Ni", "Sc", "Sc", "Sc", "Ni", "Ni", "Ni", "Sc", "Sc", "Sc", "Ni", "Ni", "Ni", "Ni", "Ni", "Ni", "Ni", "Ni", "Ni", "Sc", "Sc", "Sc", "Ni", "Ni", "Ni", "Sc", "Sc", "Sc", "Ni", "Ni", "Ni", "Ni", "Ni", "Ni", "Ni", "Ni", "Ni", "Sc", "Sc", "Sc", "Ni", "Ni", "Ni", "Sc", "Sc", "Sc"], "cartesian_positions_angstrom": [[-5.226, 0.086, -14.151], [-4.356, -3.769, -14.154], [-1.991, 2.832, -14.193], [-3.64, 4.745, -14.178], [-2.725, 0.603, -14.05], [-1.337, 5.097, -14.082], [-6.734, 1.908, -14.031], [-0.436, 1.08, -14.01], [-3.582, -1.591, -13.951], [-1.344, -1.129, -12.44], [-5.747, -1.999, -12.387], [-6.583, 0.414, -12.101], [-1.565, 1.763, -12.076], [-4.13, 0.834, -12.02], [-2.931, 3.837, -12.01], [-6.389, 3.26, -11.953], [-4.64, 2.712, -10.402], [-4.728, -2.738, -10.357], [-3.1, 5.413, -10.332], [-1.586, 2.746, -10.283], [-7.756, 2.664, -10.242], [-3.1, 0.003, -10.231], [-6.132, -0.018, -10.213], [-4.682, 4.533, -9.725], [-4.623, -0.965, -9.653], [-1.513, 4.543, -9.672], [-6.268, -3.586, -9.682], [-6.19, 1.754, -9.649], [-3.087, 1.817, -9.638], [-1.552, -0.889, -9.62], [-4.665, 4.486, -7.809], [-1.554, 4.494, -7.771], [-4.654, -0.918, -7.756], [-6.195, 1.797, -7.759], [-6.228, -3.585, -7.772], [-3.113, 1.804, -7.757], [-1.553, -0.899, -7.74], [-3.112, 5.375, -7.176], [-4.666, -2.704, -7.174], [-6.204, -0.003, -7.175], [-4.658, 2.704, -7.169], [-3.111, -0.001, -7.17], [-7.76, 2.692, -7.176], [-1.554, 2.701, -7.17], [-4.659, -2.695, -5.278], [-6.211, 0.0, -5.278], [-3.108, 0.003, -5.274], [-4.658, 2.696, -5.276], [0.001, -0.0, -5.277], [-1.553, 2.693, -5.275], [-3.111, 5.376, -5.279], [-6.213, -3.588, -4.676], [-1.554, 4.486, -4.676], [-4.659, -0.898, -4.678], [-6.212, 1.794, -4.677], [-1.554, -0.896, -4.68], [-3.106, 1.796, -4.676], [-4.66, 4.484, -4.671], [-6.212, -3.586, -2.781], [-1.553, 4.483, -2.781], [-4.659, -0.897, -2.781], [-6.212, 1.793, -2.781], [-1.553, -0.897, -2.781], [-3.106, 1.793, -2.781], [-4.659, 4.483, -2.781], [-4.659, -2.69, -2.193], [-6.212, 0.0, -2.193], [-3.106, 0.0, -2.193], [-4.659, 2.69, -2.193], [0.0, 0.0, -2.193], [-1.553, 2.69, -2.193], [-3.106, 5.38, -2.193], [-4.659, -2.69, -0.294], [-6.212, 0.0, -0.294], [-3.106, 0.0, -0.294], [-4.659, 2.69, -0.294], [0.0, 0.0, -0.294], [-1.553, 2.69, -0.294], [-3.106, 5.38, -0.294], [-6.212, -3.586, 0.294], [-1.553, 4.483, 0.294], [-4.659, -0.897, 0.294], [-6.212, 1.793, 0.294], [-1.553, -0.897, 0.294], [-3.106, 1.793, 0.294], [-4.659, 4.483, 0.294], [-6.212, -3.586, 2.193], [-1.553, 4.483, 2.193], [-4.659, -0.897, 2.193], [-6.212, 1.793, 2.193], [-1.553, -0.897, 2.193], [-3.106, 1.793, 2.193], [-4.659, 4.483, 2.193], [-4.659, -2.69, 2.781], [-6.212, 0.0, 2.781], [-3.106, 0.0, 2.781], [-4.659, 2.69, 2.781], [0.0, 0.0, 2.781], [-1.553, 2.69, 2.781], [-3.106, 5.38, 2.781], [-4.66, -2.693, 4.678], [-6.215, 0.0, 4.677], [-3.106, -0.002, 4.677], [-4.658, 2.691, 4.677], [-0.002, 0.001, 4.678], [-1.551, 2.69, 4.678], [-3.106, 5.379, 4.676], [-6.212, -3.587, 5.281], [-1.556, 4.483, 5.278], [-4.661, -0.899, 5.268], [-6.213, 1.796, 5.269], [-1.552, -0.9, 5.277], [-3.103, 1.793, 5.269], [-4.657, 4.485, 5.277], [-3.103, 1.792, 7.161], [-6.214, 1.797, 7.162], [-4.663, -0.9, 7.16], [-4.657, 4.485, 7.176], [-1.552, -0.902, 7.175], [-1.558, 4.483, 7.177], [-6.213, -3.588, 7.184], [-4.656, 2.686, 7.754], [-3.111, -0.002, 7.751], [-6.211, 0.004, 7.753], [-7.765, 2.685, 7.777], [-4.656, -2.687, 7.775], [-1.558, 2.69, 7.776], [-3.107, 5.379, 7.798], [-4.647, 2.687, 9.642], [-3.114, -0.009, 9.638], [-6.213, 0.012, 9.641], [-4.652, -2.677, 9.678], [-7.76, 2.676, 9.682], [-1.568, 2.69, 9.682], [-3.107, 5.378, 9.71], [-4.666, -0.882, 10.294], [-3.115, 1.775, 10.296], [-6.195, 1.793, 10.296], [-6.212, -3.586, 10.295], [-4.678, 4.456, 10.312], [-1.572, -0.87, 10.314], [-1.52, 4.484, 10.314], [-3.347, 0.382, 12.358], [-5.765, 0.017, 12.346], [-4.871, 2.296, 12.351], [-1.044, 0.861, 12.457], [-6.496, -2.216, 12.455], [-4.884, -4.025, 12.455], [-1.817, -1.358, 12.695], [-4.136, 4.487, 12.698], [-1.82, 4.938, 12.696], [-4.216, -1.786, 13.637], [-2.556, 2.624, 13.629], [-7.206, 1.851, 13.632], [-4.666, 0.901, 14.318], [-6.212, -3.59, 14.413], [-3.11, 5.377, 14.597], [-2.086, -0.025, 14.948], [-5.151, 3.587, 14.949], [-6.749, -0.873, 14.954], [-3.623, 1.788, 16.386], [-5.182, -2.686, 16.414], [-2.068, 6.282, 16.506], [-4.409, -0.446, 16.377], [-5.954, -4.934, 16.418], [-2.848, 4.03, 16.516], [-5.953, 1.352, 16.387], [-1.3, 2.24, 16.415], [-2.858, -2.238, 16.508], [-2.071, -0.003, 17.924], [-5.182, 3.587, 17.92], [-6.733, -0.893, 17.933], [-7.221, 1.799, 18.435], [-2.585, 2.648, 18.439], [-4.186, -1.762, 18.43], [-4.657, 0.899, 18.933], [-6.219, -3.585, 18.937], [-3.116, 5.38, 18.97], [-6.216, 2.689, 20.429], [-1.551, 3.582, 20.455], [-3.112, -0.89, 20.436], [-6.989, 0.451, 20.452], [-2.334, 1.346, 20.47], [-3.884, -3.132, 20.414], [-0.769, -0.451, 20.44], [-3.881, 3.142, 20.429], [-5.436, -1.343, 20.464], [-4.721, 0.928, 21.9], [-6.199, -3.64, 21.89], [-3.064, 5.416, 21.917], [-2.087, -0.024, 22.456], [-5.177, 3.614, 22.409], [-6.709, -0.909, 22.481], [-7.26, 1.793, 23.361], [-2.597, 2.683, 23.001], [-4.135, -1.763, 22.996]]}}, {"contact_face": "(111)", "contact_strains_percent": [-3.8, -3.8], "area_angstrom2": 75.2, "formula": "Al81N81Ni64Sc30", "electron_barrier_eV": 3.04, "hole_barrier_eV": 2.57, "interface_energy_J_per_m2": 1.71, "rough_electron_barrier_at_the_opposite_face_eV": 1.62, "k_mesh": [4, 4, 1], "largest_force_eV_per_angstrom": 0.079, "relaxation_settled": true, "thickest_mixed_layer_angstrom": 0.0, "contact_atoms": 94, "contact_atoms_over_3.6_angstrom_from_the_semiconductors": 68, "structure_from_the_learned_potential": {"lattice_angstrom": [[9.318, 0.0, 0.0], [-4.659, 8.069, 0.0], [1.652, 2.674, 38.69]], "species": ["Ni", "Ni", "Ni", "Ni", "Ni", "Ni", "Ni", "Ni", "Ni", "Ni", "Ni", "Ni", "Sc", "Sc", "Sc", "Ni", "Ni", "Ni", "Ni", "Sc", "Sc", "Sc", "N", "N", "N", "N", "N", "N", "N", "N", "N", "Al", "Al", "Al", "Al", "Al", "Al", "Al", "Al", "Al", "N", "N", "N", "N", "N", "N", "N", "N", "N", "Al", "Al", "Al", "Al", "Al", "Al", "Al", "Al", "Al", "N", "N", "N", "N", "N", "N", "N", "N", "N", "Al", "Al", "Al", "Al", "Al", "Al", "Al", "Al", "Al", "N", "N", "N", "N", "N", "N", "N", "N", "N", "Al", "Al", "Al", "Al", "Al", "Al", "Al", "Al", "Al", "N", "N", "N", "N", "N", "N", "N", "N", "N", "Al", "Al", "Al", "Al", "Al", "Al", "Al", "Al", "Al", "N", "N", "N", "N", "N", "N", "N", "N", "N", "Al", "Al", "Al", "Al", "Al", "Al", "Al", "Al", "Al", "N", "N", "N", "N", "N", "N", "N", "N", "N", "Al", "Al", "Al", "Al", "Al", "Al", "Al", "Al", "Al", "N", "N", "N", "N", "N", "N", "N", "N", "N", "Al", "Al", "Al", "Al", "Al", "Al", "Al", "Al", "Al", "N", "N", "N", "N", "N", "N", "N", "N", "N", "Al", "Al", "Al", "Al", "Al", "Al", "Al", "Al", "Al", "Ni", "Ni", "Ni", "Ni", "Ni", "Ni", "Ni", "Ni", "Ni", "Ni", "Ni", "Ni", "Sc", "Sc", "Sc", "Sc", "Ni", "Ni", "Ni", "Ni", "Sc", "Sc", "Sc", "Sc", "Ni", "Ni", "Ni", "Ni", "Ni", "Ni", "Ni", "Ni", "Ni", "Ni", "Ni", "Ni", "Sc", "Sc", "Sc", "Sc", "Ni", "Ni", "Ni", "Ni", "Sc", "Sc", "Sc", "Sc", "Ni", "Ni", "Ni", "Ni", "Ni", "Ni", "Ni", "Ni", "Ni", "Ni", "Ni", "Ni", "Sc", "Sc", "Sc", "Sc", "Ni", "Ni", "Ni", "Ni", "Sc", "Sc", "Sc", "Sc"], "cartesian_positions_angstrom": [[7.318, 3.406, -14.144], [-0.846, 5.4, -14.138], [4.944, 7.515, -14.118], [3.722, 5.4, -14.116], [2.586, 3.416, -14.12], [1.434, 1.422, -14.117], [4.894, 3.389, -14.081], [-2.046, 7.509, -14.077], [2.622, 7.448, -14.034], [0.27, 3.425, -14.027], [6.131, 1.402, -13.985], [0.293, 7.432, -13.989], [3.888, 1.337, -12.38], [1.437, 5.444, -12.378], [8.426, 1.412, -12.384], [6.178, 0.011, -12.04], [1.518, 2.706, -12.054], [1.472, 0.221, -12.033], [3.65, 3.988, -12.035], [4.565, 6.33, -11.932], [6.21, 3.484, -11.914], [-1.467, 6.323, -11.911], [-3.064, 5.352, -10.425], [4.662, 2.678, -10.394], [-1.543, 8.067, -10.393], [7.726, 2.66, -10.394], [0.004, 5.424, -10.393], [4.647, 8.051, -10.38], [3.112, 5.395, -10.38], [1.555, 8.067, -10.15], [1.534, 2.698, -10.153], [-1.472, 4.434, -9.678], [-0.013, 1.791, -9.664], [-3.098, 7.199, -9.661], [4.636, 4.459, -9.662], [1.546, 4.491, -9.663], [3.086, 1.801, -9.656], [3.082, 7.184, -9.65], [0.026, 7.19, -9.642], [6.207, 1.761, -9.642], [-1.543, 4.475, -7.816], [-3.103, 7.168, -7.805], [4.664, 4.48, -7.806], [3.115, 1.786, -7.787], [-0.019, 1.781, -7.789], [1.553, 4.504, -7.788], [3.118, 7.164, -7.782], [-0.015, 7.169, -7.773], [6.206, 1.806, -7.774], [1.546, 2.692, -7.185], [-3.098, 5.373, -7.175], [6.211, -0.0, -7.168], [3.108, 5.38, -7.158], [4.657, 8.065, -7.158], [0.0, 5.382, -7.156], [7.762, 2.685, -7.156], [3.106, 0.0, -7.154], [4.657, 2.687, -7.154], [0.003, -0.002, -5.284], [-1.553, 2.691, -5.282], [-3.104, 5.377, -5.298], [3.102, -0.001, -5.281], [1.552, 2.689, -5.298], [-0.002, 5.377, -5.283], [6.212, -0.002, -5.287], [4.657, 2.692, -5.281], [3.108, 5.376, -5.284], [3.106, 7.172, -4.668], [6.211, 1.792, -4.668], [4.66, 4.483, -4.667], [-3.106, 7.17, -4.667], [0.002, 1.793, -4.67], [-1.553, 4.482, -4.666], [-0.0, 7.172, -4.668], [3.102, 1.794, -4.669], [1.553, 4.48, -4.671], [3.106, 7.173, -2.781], [6.212, 1.793, -2.781], [4.659, 4.483, -2.781], [-3.106, 7.173, -2.781], [0.0, 1.793, -2.781], [-1.553, 4.483, -2.781], [0.0, 7.173, -2.781], [3.106, 1.793, -2.781], [1.553, 4.483, -2.781], [0.0, 0.0, -2.193], [-1.553, 2.69, -2.193], [-3.106, 5.38, -2.193], [3.106, 0.0, -2.193], [1.553, 2.69, -2.193], [0.0, 5.38, -2.193], [6.212, 0.0, -2.193], [4.659, 2.69, -2.193], [3.106, 5.38, -2.193], [0.0, 0.0, -0.294], [-1.553, 2.69, -0.294], [-3.106, 5.38, -0.294], [3.106, 0.0, -0.294], [1.553, 2.69, -0.294], [0.0, 5.38, -0.294], [6.212, 0.0, -0.294], [4.659, 2.69, -0.294], [3.106, 5.38, -0.294], [3.106, 7.173, 0.294], [6.212, 1.793, 0.294], [4.659, 4.483, 0.294], [-3.106, 7.173, 0.294], [0.0, 1.793, 0.294], [-1.553, 4.483, 0.294], [0.0, 7.173, 0.294], [3.106, 1.793, 0.294], [1.553, 4.483, 0.294], [3.106, 7.173, 2.193], [6.212, 1.793, 2.193], [4.659, 4.483, 2.193], [-3.106, 7.173, 2.193], [0.0, 1.793, 2.193], [-1.553, 4.483, 2.193], [0.0, 7.173, 2.193], [3.106, 1.793, 2.193], [1.553, 4.483, 2.193], [0.0, 0.0, 2.781], [-1.553, 2.69, 2.781], [-3.106, 5.38, 2.781], [3.106, 0.0, 2.781], [1.553, 2.69, 2.781], [0.0, 5.38, 2.781], [6.212, 0.0, 2.781], [4.659, 2.69, 2.781], [3.106, 5.38, 2.781], [0.002, 0.003, 4.684], [-1.553, 2.69, 4.688], [-3.103, 5.38, 4.684], [3.105, 0.0, 4.691], [1.551, 2.686, 4.684], [-0.003, 5.38, 4.684], [6.21, 0.003, 4.684], [4.66, 2.687, 4.684], [3.106, 5.38, 4.683], [3.106, 7.179, 5.256], [6.214, 1.795, 5.272], [4.663, 4.481, 5.255], [-3.108, 7.172, 5.268], [-0.002, 1.795, 5.272], [-1.553, 4.482, 5.272], [0.001, 7.172, 5.268], [3.106, 1.796, 5.267], [1.548, 4.481, 5.255], [1.547, 4.481, 7.157], [4.666, 4.481, 7.156], [3.106, 7.182, 7.158], [3.106, 1.798, 7.183], [-3.11, 7.172, 7.184], [0.005, 7.172, 7.183], [-0.002, 1.796, 7.189], [-1.553, 4.482, 7.188], [6.215, 1.797, 7.188], [3.107, 5.381, 7.697], [3.107, 0.001, 7.737], [1.55, 2.7, 7.75], [4.662, 2.7, 7.75], [6.22, 0.001, 7.751], [9.309, 0.001, 7.751], [0.005, 5.374, 7.752], [6.206, 5.374, 7.752], [-1.553, 2.693, 7.779], [3.106, 5.379, 9.578], [-1.553, 8.069, 9.658], [4.659, 2.713, 9.678], [1.549, 2.712, 9.68], [1.573, 8.063, 9.68], [4.636, 8.063, 9.682], [0.017, 5.366, 9.681], [6.192, 5.366, 9.682], [7.762, 2.693, 9.716], [3.105, 1.795, 10.242], [-3.11, 7.172, 10.244], [0.003, 7.171, 10.247], [0.015, 1.786, 10.303], [6.19, 1.785, 10.303], [3.104, 7.118, 10.302], [1.6, 4.511, 10.302], [-1.555, 4.508, 10.312], [4.61, 4.511, 10.306], [1.868, 2.115, 12.391], [0.691, 0.062, 12.396], [4.31, 2.118, 12.403], [5.478, 0.067, 12.412], [-0.398, 6.024, 12.426], [-2.75, 6.02, 12.421], [1.932, 6.088, 12.483], [4.239, 6.082, 12.487], [3.087, 4.099, 12.484], [-0.415, 2.068, 12.724], [6.59, 2.068, 12.727], [-1.572, 4.068, 12.742], [3.082, 0.05, 13.323], [7.744, 0.022, 13.766], [0.776, 4.088, 13.784], [5.397, 4.088, 13.796], [3.084, 2.707, 14.442], [-3.881, 6.784, 14.45], [0.735, 6.782, 14.452], [-1.574, 2.729, 14.681], [0.825, 1.347, 14.963], [5.344, 1.345, 14.97], [-1.572, 5.511, 14.982], [3.084, 5.429, 14.998], [-2.736, 7.444, 16.522], [-0.406, 3.41, 16.591], [1.922, 7.446, 16.478], [4.251, 3.406, 16.471], [5.417, 5.424, 16.478], [7.744, 1.385, 16.596], [0.755, 5.422, 16.48], [3.086, 1.385, 16.516], [4.25, 7.447, 16.479], [6.575, 3.41, 16.594], [-0.411, 7.444, 16.522], [1.918, 3.405, 16.474], [-1.576, 5.423, 17.979], [0.756, 1.391, 17.97], [3.084, 5.425, 17.966], [5.414, 1.393, 17.974], [7.743, 0.009, 18.547], [5.376, 4.101, 18.546], [3.089, 0.046, 18.543], [0.789, 4.098, 18.544], [-3.903, 6.773, 19.066], [-1.573, 2.734, 19.092], [0.755, 6.772, 19.06], [3.084, 2.734, 19.066], [-0.406, 0.714, 20.565], [-2.743, 4.754, 20.56], [4.25, 0.717, 20.568], [1.919, 4.756, 20.574], [3.083, 6.77, 20.576], [5.413, 2.739, 20.564], [-1.571, 6.77, 20.567], [0.762, 2.735, 20.564], [6.582, 0.721, 20.571], [4.244, 4.757, 20.582], [1.926, 0.716, 20.558], [-0.409, 4.75, 20.568], [-3.862, 6.786, 22.036], [-1.567, 2.732, 22.071], [0.716, 6.794, 22.019], [3.092, 2.694, 22.036], [5.426, 1.414, 22.602], [3.069, 5.435, 22.583], [0.764, 1.387, 22.592], [-1.586, 5.405, 22.599], [7.753, 0.034, 23.196], [5.417, 4.08, 23.212], [3.084, 0.05, 23.507], [0.772, 4.081, 23.194]]}, "structure_relaxed_in_r2scan": {"lattice_angstrom": [[9.318, 0.0, 0.0], [-4.659, 8.069, 0.0], [1.672, 2.657, 38.688]], "species": ["Ni", "Ni", "Ni", "Ni", "Ni", "Ni", "Ni", "Ni", "Ni", "Ni", "Ni", "Ni", "Sc", "Sc", "Sc", "Ni", "Ni", "Ni", "Ni", "Sc", "Sc", "Sc", "N", "N", "N", "N", "N", "N", "N", "N", "N", "Al", "Al", "Al", "Al", "Al", "Al", "Al", "Al", "Al", "N", "N", "N", "N", "N", "N", "N", "N", "N", "Al", "Al", "Al", "Al", "Al", "Al", "Al", "Al", "Al", "N", "N", "N", "N", "N", "N", "N", "N", "N", "Al", "Al", "Al", "Al", "Al", "Al", "Al", "Al", "Al", "N", "N", "N", "N", "N", "N", "N", "N", "N", "Al", "Al", "Al", "Al", "Al", "Al", "Al", "Al", "Al", "N", "N", "N", "N", "N", "N", "N", "N", "N", "Al", "Al", "Al", "Al", "Al", "Al", "Al", "Al", "Al", "N", "N", "N", "N", "N", "N", "N", "N", "N", "Al", "Al", "Al", "Al", "Al", "Al", "Al", "Al", "Al", "N", "N", "N", "N", "N", "N", "N", "N", "N", "Al", "Al", "Al", "Al", "Al", "Al", "Al", "Al", "Al", "N", "N", "N", "N", "N", "N", "N", "N", "N", "Al", "Al", "Al", "Al", "Al", "Al", "Al", "Al", "Al", "N", "N", "N", "N", "N", "N", "N", "N", "N", "Al", "Al", "Al", "Al", "Al", "Al", "Al", "Al", "Al", "Ni", "Ni", "Ni", "Ni", "Ni", "Ni", "Ni", "Ni", "Ni", "Ni", "Ni", "Ni", "Sc", "Sc", "Sc", "Sc", "Ni", "Ni", "Ni", "Ni", "Sc", "Sc", "Sc", "Sc", "Ni", "Ni", "Ni", "Ni", "Ni", "Ni", "Ni", "Ni", "Ni", "Ni", "Ni", "Ni", "Sc", "Sc", "Sc", "Sc", "Ni", "Ni", "Ni", "Ni", "Sc", "Sc", "Sc", "Sc", "Ni", "Ni", "Ni", "Ni", "Ni", "Ni", "Ni", "Ni", "Ni", "Ni", "Ni", "Ni", "Sc", "Sc", "Sc", "Sc", "Ni", "Ni", "Ni", "Ni", "Sc", "Sc", "Sc", "Sc"], "cartesian_positions_angstrom": [[7.306, 3.421, -14.143], [-0.865, 5.408, -14.139], [4.933, 7.536, -14.118], [3.703, 5.405, -14.117], [2.566, 3.426, -14.083], [1.419, 1.441, -14.083], [4.865, 3.403, -14.083], [-2.07, 7.531, -14.081], [2.607, 7.459, -14.014], [0.254, 3.438, -13.967], [6.113, 1.417, -13.984], [0.274, 7.444, -13.985], [3.872, 1.35, -12.393], [1.416, 5.456, -12.382], [8.406, 1.426, -12.384], [6.161, 0.026, -12.025], [1.513, 2.712, -12.008], [1.446, 0.235, -12.021], [3.626, 4.007, -12.021], [4.54, 6.345, -11.95], [6.184, 3.489, -11.949], [-1.482, 6.349, -11.948], [-3.062, 5.354, -10.367], [4.652, 2.681, -10.338], [-1.549, 8.08, -10.338], [7.73, 2.658, -10.347], [0.01, 5.424, -10.347], [4.656, 8.056, -10.326], [3.115, 5.388, -10.326], [1.554, 8.068, -10.113], [1.532, 2.701, -10.1], [-1.477, 4.439, -9.69], [-0.017, 1.791, -9.661], [-3.096, 7.186, -9.667], [4.652, 4.467, -9.667], [1.546, 4.498, -9.66], [3.088, 1.803, -9.649], [3.084, 7.185, -9.656], [0.02, 7.192, -9.656], [6.204, 1.766, -9.656], [-1.538, 4.474, -7.793], [-3.102, 7.167, -7.783], [4.665, 4.482, -7.783], [3.117, 1.786, -7.753], [-0.018, 1.78, -7.759], [1.555, 4.504, -7.759], [3.121, 7.164, -7.759], [-0.016, 7.17, -7.754], [6.206, 1.807, -7.755], [1.547, 2.692, -7.197], [-3.093, 5.372, -7.185], [6.211, -0.0, -7.188], [3.111, 5.381, -7.165], [4.66, 8.064, -7.165], [0.001, 5.384, -7.165], [7.761, 2.686, -7.165], [3.107, -0.001, -7.161], [4.66, 2.689, -7.161], [0.004, -0.003, -5.273], [-1.553, 2.692, -5.272], [-3.102, 5.377, -5.287], [3.103, -0.001, -5.27], [1.552, 2.69, -5.289], [-0.002, 5.378, -5.272], [6.213, -0.001, -5.284], [4.658, 2.693, -5.27], [3.111, 5.377, -5.272], [3.106, 7.173, -4.677], [6.212, 1.791, -4.677], [4.662, 4.483, -4.673], [-3.105, 7.17, -4.673], [0.003, 1.794, -4.679], [-1.551, 4.482, -4.672], [0.002, 7.174, -4.677], [3.102, 1.796, -4.678], [1.554, 4.48, -4.679], [3.106, 7.173, -2.781], [6.212, 1.793, -2.781], [4.659, 4.483, -2.781], [-3.106, 7.173, -2.781], [0.0, 1.793, -2.781], [-1.553, 4.483, -2.781], [0.0, 7.173, -2.781], [3.106, 1.793, -2.781], [1.553, 4.483, -2.781], [0.0, 0.0, -2.193], [-1.553, 2.69, -2.193], [-3.106, 5.38, -2.193], [3.106, 0.0, -2.193], [1.553, 2.69, -2.193], [0.0, 5.38, -2.193], [6.212, 0.0, -2.193], [4.659, 2.69, -2.193], [3.106, 5.38, -2.193], [0.0, 0.0, -0.294], [-1.553, 2.69, -0.294], [-3.106, 5.38, -0.294], [3.106, 0.0, -0.294], [1.553, 2.69, -0.294], [0.0, 5.38, -0.294], [6.212, 0.0, -0.294], [4.659, 2.69, -0.294], [3.106, 5.38, -0.294], [3.106, 7.173, 0.294], [6.212, 1.793, 0.294], [4.659, 4.483, 0.294], [-3.106, 7.173, 0.294], [0.0, 1.793, 0.294], [-1.553, 4.483, 0.294], [0.0, 7.173, 0.294], [3.106, 1.793, 0.294], [1.553, 4.483, 0.294], [3.106, 7.173, 2.193], [6.212, 1.793, 2.193], [4.659, 4.483, 2.193], [-3.106, 7.173, 2.193], [0.0, 1.793, 2.193], [-1.553, 4.483, 2.193], [0.0, 7.173, 2.193], [3.106, 1.793, 2.193], [1.553, 4.483, 2.193], [0.0, 0.0, 2.781], [-1.553, 2.69, 2.781], [-3.106, 5.38, 2.781], [3.106, 0.0, 2.781], [1.553, 2.69, 2.781], [0.0, 5.38, 2.781], [6.212, 0.0, 2.781], [4.659, 2.69, 2.781], [3.106, 5.38, 2.781], [0.002, 0.003, 4.676], [-1.554, 2.691, 4.679], [-3.103, 5.382, 4.676], [3.105, 0.001, 4.681], [1.552, 2.687, 4.676], [-0.004, 5.382, 4.676], [6.208, 0.003, 4.676], [4.659, 2.687, 4.676], [3.105, 5.38, 4.673], [3.105, 7.178, 5.263], [6.213, 1.795, 5.282], [4.662, 4.482, 5.262], [-3.107, 7.173, 5.278], [-0.003, 1.795, 5.281], [-1.554, 4.482, 5.282], [0.0, 7.173, 5.279], [3.105, 1.795, 5.278], [1.548, 4.482, 5.262], [1.546, 4.481, 7.148], [4.662, 4.481, 7.148], [3.105, 7.179, 7.149], [3.105, 1.798, 7.179], [-3.11, 7.171, 7.179], [0.002, 7.172, 7.18], [-0.005, 1.796, 7.182], [-1.554, 4.481, 7.183], [6.214, 1.796, 7.183], [3.104, 5.38, 7.72], [3.104, 0.001, 7.766], [1.548, 2.7, 7.769], [4.661, 2.701, 7.77], [6.221, -0.0, 7.772], [9.306, -0.0, 7.77], [0.005, 5.372, 7.773], [6.204, 5.372, 7.772], [-1.554, 2.691, 7.807], [3.102, 5.382, 9.582], [-1.554, 8.071, 9.665], [4.664, 2.715, 9.67], [1.544, 2.713, 9.669], [1.574, 8.067, 9.674], [4.635, 8.067, 9.671], [0.015, 5.364, 9.675], [6.193, 5.364, 9.674], [7.763, 2.693, 9.721], [3.104, 1.804, 10.265], [-3.116, 7.17, 10.269], [0.007, 7.17, 10.268], [0.023, 1.782, 10.319], [6.184, 1.783, 10.321], [3.106, 7.124, 10.319], [1.596, 4.509, 10.322], [-1.556, 4.514, 10.327], [4.61, 4.512, 10.319], [1.867, 2.105, 12.414], [0.695, 0.066, 12.419], [4.315, 2.104, 12.42], [5.485, 0.068, 12.429], [-0.397, 6.016, 12.441], [-2.74, 6.018, 12.438], [1.933, 6.085, 12.472], [4.25, 6.084, 12.465], [3.091, 4.085, 12.462], [-0.408, 2.061, 12.729], [6.587, 2.06, 12.733], [-1.569, 4.071, 12.745], [3.087, 0.045, 13.329], [7.748, 0.023, 13.776], [0.774, 4.082, 13.791], [5.403, 4.084, 13.791], [3.088, 2.726, 14.429], [-3.896, 6.769, 14.436], [0.748, 6.772, 14.437], [-1.57, 2.728, 14.661], [0.837, 1.339, 14.984], [5.336, 1.339, 14.992], [-1.572, 5.518, 15.002], [3.086, 5.425, 15.009], [-2.736, 7.442, 16.519], [-0.405, 3.41, 16.578], [1.922, 7.441, 16.482], [4.25, 3.406, 16.478], [5.415, 5.423, 16.483], [7.743, 1.384, 16.581], [0.758, 5.423, 16.482], [3.087, 1.386, 16.514], [4.25, 7.442, 16.485], [6.575, 3.409, 16.578], [-0.409, 7.442, 16.521], [1.921, 3.405, 16.481], [-1.573, 5.419, 17.999], [0.755, 1.39, 17.988], [3.085, 5.423, 17.985], [5.418, 1.391, 17.994], [7.746, 0.013, 18.546], [5.383, 4.096, 18.545], [3.088, 0.045, 18.539], [0.784, 4.092, 18.544], [-3.908, 6.768, 19.074], [-1.573, 2.733, 19.101], [0.76, 6.768, 19.068], [3.084, 2.738, 19.073], [-0.407, 0.714, 20.577], [-2.741, 4.749, 20.571], [4.249, 0.716, 20.567], [1.918, 4.754, 20.589], [3.083, 6.77, 20.59], [5.416, 2.738, 20.573], [-1.572, 6.771, 20.566], [0.76, 2.734, 20.576], [6.583, 0.718, 20.577], [4.247, 4.754, 20.592], [1.926, 0.714, 20.56], [-0.407, 4.748, 20.575], [-3.854, 6.788, 22.036], [-1.561, 2.728, 22.084], [0.714, 6.794, 22.026], [3.094, 2.684, 22.036], [5.427, 1.408, 22.607], [3.073, 5.431, 22.61], [0.76, 1.387, 22.608], [-1.583, 5.404, 22.606], [7.75, 0.026, 23.194], [5.42, 4.076, 23.2], [3.084, 0.047, 23.51], [0.776, 4.084, 23.192]]}}], "notes_on_the_results": {"notes": ["the search could add or remove atoms at the chemical potentials given, as if from a reservoir, and the interface energy includes what that gained; had the two crystals been their only source, with pure elements left over, the same cells would give 1.80 J/m², or less if those elements reacted in turn"]}, "run_times": ["structure search with the learned potential PET-MAD, 2 runs (196 to 256 atoms): 1,049 to 1,555 s each on 16 vCPUs (AMD EPYC).", "r²SCAN relaxation in our DFT code, 2 runs (196 to 256 atoms): 177 to 302 s each on 16 vCPUs (AMD EPYC).", "r²SCAN single point in our DFT code (196 atoms): 1,928 s on 16 vCPUs (AMD EPYC).", "r²SCAN single point in our DFT code (256 atoms): 179 s on 60 vCPUs (AMD EPYC)."]}